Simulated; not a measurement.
{"formula": "CsVO3", "space_group": "Pbcm", "property": "an insulator's quasiparticle gap, as photoemission measures it", "method": {"name": "G₀W₀, starting from the crystal as relaxed in r²SCAN", "program": "dft", "settings": {"start": "HSE06"}, "as_run": ["G₀W₀ from HSE06, by the DFT code, on the structure that r²SCAN relaxed in the DFT code, with the screening's full dependence on frequency and without spin–orbit coupling or phonons."], "by_quantity": ["band gap, least direct gap: G₀W₀ from HSE06"], "in_general": "One step of many-body perturbation theory corrects a starting functional's band edges for screened exchange and correlation. Excitons, phonons and spin–orbit coupling, which usually lower absorption edges, are left out. Started from r²SCAN it averaged 0.1 eV above 24 simple solids' measured gaps, and started from HSE06 0.3, scattering by 0.2. Those tests extrapolated the basis, where this calculation takes the DFT code's correction for it, and their errors needn't hold where compact d or f levels form a band edge. The DFT code calculates the quasiparticle levels. Our own scripts extrapolate them in k-points, apply the DFT code's correction for the incomplete basis, interpolate the corrections onto the crystal's denser bands, and for heavy atoms may estimate spin–orbit coupling from its effect in r²SCAN."}, "notes": ["G₀W₀ from HSE06, by the DFT code, on the structure that r²SCAN relaxed in the DFT code, with the screening's full dependence on frequency and without spin–orbit coupling or phonons."], "caution": "Some of these results are doubtful; see the notes after them.", "values": {"band_gap_by_G₀W₀_from_HSE06_in_eV": 5.85, "least_direct_gap_by_G₀W₀_from_HSE06_in_eV": 5.91, "excess_of_the_least_direct_gap_over_the_band_gap_by_G₀W₀_from_HSE06_in_eV": 0.06}, "structure": {"cell": {"a": 5.458, "b": 12.305, "c": 5.783}, "sites": [["Cs", "4d", 0.0859, 0.0977, 0.25], ["V", "4d", 0.4494, 0.8279, 0.25], ["O", "4c", 0.4588, 0.25, 0], ["O", "4d", 0.1514, 0.8471, 0.25], ["O", "4d", 0.4102, 0.4451, 0.25]], "relaxed_in": "r²SCAN", "starting_structure": "a measured one from the Crystallography Open Database"}, "notes_on_the_results": {"notes": ["Band gap by G₀W₀: 5.85 eV, indirect, from a point near k = (0.5, 0.25, 0.3) to the zone-boundary point k = (0.5, 0, 0). The least direct gap is 5.91 eV, at the zone-boundary point k = (0.5, 0, 0). Other k-points, in another valley or along a flat band, lie so near an edge in energy that whether the gap is direct is too close to tell. Taken at face value, the valence band is 0.02 eV lower at the zone-boundary point k = (0.5, 0, 0.5) than at a point near k = (0.5, 0.25, 0.3), and the conduction band is 0.03 eV higher at Γ than at the zone-boundary point k = (0.5, 0, 0). Here k is in the reciprocal axes of the conventional cell.", "In HSE06, G₀W₀'s two edge states lie 4.72 eV apart. The quasiparticles' weights Z are 0.77 at the top and 0.78 at the bottom.", "Convergence: 18 k-points, with the screening and the empty bands cut off at 100 eV, give an unconverged 6.12 eV between the final edge states. Extrapolating the mesh, from 8 and 18 points, changes that by 0.00 eV. The DFT code's own correction for the incomplete basis, taken from two further runs on that finer mesh, one without it and one with it and with the program's own choice of bands and screening cutoff, changes those states' separation by −0.27 eV. An edge lies between the mesh's points, where the correction is interpolated. The numerical error is about ±0.25 eV, mostly from the basis. That error's share from the basis isn't measured for this crystal, but is taken as 40% of the correction, and at least 0.25 eV.", "The compact d levels of V converge very slowly with the basis in GW, so where they form a band edge, the gap rests on the DFT code's correction for that basis, and may be off by a few tenths of an eV. But its accuracy isn't established for V, where the error may be larger. Spin–orbit coupling changes r²SCAN's gap by under 0.02 eV."], "on_the_method": {"caveats": ["The compact d levels of V converge very slowly with the basis in GW, so where they form a band edge, the gap rests on the DFT code's correction for that basis, and may be off by a few tenths of an eV. But its accuracy isn't established for V, where the error may be larger.", "An edge lies between the mesh's points, where the correction is interpolated. The numerical error is about ±0.25 eV, mostly from the basis. That error's share from the basis isn't measured for this crystal, but is taken as 40% of the correction, and at least 0.25 eV."], "uncertainty_of_the_calculation": {"band gap": "0.25 eV"}}}, "run_times": {"this_calculation": ["G₀W₀@HSE06 quasiparticle energies with their ground state, 2 runs (20 atoms, 962 bands, 100 eV screening cutoff): 41 s (8 k-points) and 2.3 min (18 k-points) on 16 vCPUs (AMD EPYC).", "G₀W₀@HSE06 quasiparticle energies without the basis correction, with their ground state (20 atoms, 18 k-points, 962 bands, 100 eV screening cutoff): 2.0 min on 16 vCPUs (Intel Xeon).", "G₀W₀@HSE06 quasiparticle energies with the basis correction, with their ground state (20 atoms, 18 k-points, 592 bands, 101 eV screening cutoff): 1.9 min on 16 vCPUs (Intel Xeon).", "r²SCAN single point with band energies, 2 runs (20 atoms, 24 k-points): 9 s (bands at 1 k-point) and 11 s (bands at 7 k-points) on 4 vCPUs (AMD EPYC).", "r²SCAN+SOC single point with band energies (20 atoms, 24 k-points, with a search for the band edges over many further k-points): 14 s on 16 vCPUs (AMD EPYC).", "Together these used 1.9 vCPU-hours."]}}